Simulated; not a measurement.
{"formula": "CrSnGeO6", "space_group": "P4_2nm", "property": "effective masses", "method": {"name": "r²SCAN+U without spin–orbit coupling or phonons, as the bare bands' conductivity masses, averaged over each edge's carriers at 300 K", "program": "The DFT code and BoltzTraP2 26.3.1"}, "notes": ["A carrier's mass is the harmonic mean over directions.", "The distance to the next band is the least at one k-point, among the states within 0.1 eV of the edge.", "A density-of-states mass is that of one band with both spins which would hold as many carriers.", "The moments are held in their order, which a real crystal may have lost at 300 K. Another order, even of nearly the same energy, can halve or double a heavy mass.", "These masses can depend strongly on the U, and with the same U two codes differed by a quarter in one of our tests. Real carriers in such a crystal may hop as small polarons, which are left out.", "The remaining notes are on the crystal's structure and ground state.", "r²SCAN+U can choose the wrong magnetic order, or give one to a crystal that really has none."], "caution": "Some of these results are doubtful; see the notes after them.", "structure": {"cell": {"a": 4.521, "c": 9.034}, "sites": [["Cr", "2a", 0, 0, 0], ["Sn", "2a", 0, 0, 0.3318], ["Ge", "2a", 0, 0, 0.6669], ["O", "4c", 0.1833, 0.1833, 0.8306], ["O", "4c", 0.2022, 0.2022, 0.5091], ["O", "4c", 0.2043, 0.2043, 0.1575]], "relaxed_in": "r²SCAN+U (U = 1 eV on Cr)", "starting_structure": "a calculated one from the Alexandria database"}, "values": {"electron_mass_mₑ": 6.5, "electron_masses_by_direction_mₑ": {"in the ab plane": 5.8, "along c": 8.6}, "electron_density_of_states_mass_mₑ": 7.3, "effective_density_of_conduction_states_at_300_K_per_cm3": 4.9e+20, "conduction_bottom_at": "Γ", "distance_to_the_next_conduction_band_of_its_spin_eV": 0.0, "distance_to_the_conduction_bottom_of_the_other_spin_eV": 1.87, "hole_mass_mₑ": 2.7, "hole_masses_by_direction_mₑ": {"in the ab plane": 2.4, "along c": 3.7}, "hole_density_of_states_mass_mₑ": 2.4, "effective_density_of_valence_states_at_300_K_per_cm3": 9.6e+19, "valence_top_at": "Z", "distance_to_the_next_valence_band_of_its_spin_eV": 0.0, "distance_to_the_valence_top_of_the_other_spin_eV": 0.22}, "ground_state": {"method": "r²SCAN+U", "program": "dft", "energy_above_hull_meV_per_atom": 61, "magnetic_order": "ferromagnetic", "kind_of_order_is_decided_in_this_method": false}, "notes_on_the_results": {"notes": ["Two bands of one spin meet at the valence top.", "HSE06 puts the valence top at Γ, so the holes' masses may differ from these.", "The gap of these bands, 0.52 eV, is well under HSE06's, 2.01, but HSE06 can overstate the gaps of such compounds, so either may be the nearer.", "The real crystal may be a metal, without these band edges.", "The remaining notes are on the crystal's structure and ground state.", "The magnetic order is undecided, since the lowest states are too close to rank with confidence.", "The gap depends on the order: in r²SCAN+U and on the same k-points, another state, with opposed spins and no net moment, has a gap that is 0.25 eV wider.", "In our tests on oxides of tetravalent or pentavalent Cr, so narrow a gap in r²SCAN with a U was typically a quarter of HSE06's. So it may be several times too narrow, though the only one that we could set against measurement was too wide."], "on_the_method": {"known_error": "We have no test on magnets or on bands as narrow as its electrons', whose masses depend strongly on the functional and the U, and whose real carriers often hop as small polarons."}}, "run_times": {"this_property": ["r²SCAN+U single point with band energies, 5 runs (18 atoms, 200 k-points, spin-polarised): from 23 s (bands at 40 k-points) to 61 s (bands at 320 k-points) on 16 vCPUs (AMD EPYC), summing to 3.8 min.", "BoltzTraP2, band interpolation and Boltzmann transport (18 atoms, 8 bands, 308 irreducible k-points): 7 s on 4 vCPUs (Intel Xeon).", "Together these used 60 vCPU-minutes."]}}